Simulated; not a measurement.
{"formula": "KLi2Br3", "space_group": "Immm", "property": "refractive index and optical absorption", "method": {"name": "r²SCAN+rVV10 by independent particles, moved to HSE06's gap, without excitons, local fields, phonons or spin–orbit coupling", "program": "dft", "known_error": "In our tests on 54 crystals with direct gaps over 1.2 eV, it missed the refractive index measured below the gap by 3% on average, while Abbe numbers were about a quarter too high, and absorption near the edge was often only half the measured."}, "notes": ["The onsets rest on HSE06's gap, which is too narrow in such halides, and leave out excitons, which lower a real edge and so take back part of that error. In our tests on five, that gap lay from 1.5 eV under the measured edge of absorption to 0.3 above it.", "The remaining notes are on the crystal's structure and ground state.", "The gap of a halide in r²SCAN+rVV10 is typically 25 to 35% too narrow, by our tests."], "caution": "Some of these results are doubtful; see the notes after them.", "structure": {"cell": {"a": 4.178, "b": 5.517, "c": 13.382}, "sites": [["K", "2a", 0, 0, 0], ["Li", "4i", 0, 0, 0.3097], ["Br", "2c", 0.5, 0.5, 0], ["Br", "4j", 0.5, 0, 0.1978]], "relaxed_in": "r²SCAN+rVV10", "starting_structure": "a calculated one from the Alexandria database"}, "values": {"refractive_index_at_long_wavelengths": 1.71, "electronic_permittivity": 2.93, "refractive_index_at_589_nm": 1.74, "refractive_index_at_589_nm_by_polarisation": {"along a": 1.73, "along b": 1.75, "along c": 1.74}, "birefringence_at_long_wavelengths": 0.022, "birefringence_at_589_nm": 0.024, "abbe_number": 38, "onset_of_direct_absorption_at_1_per_μm_eV": 5.65, "onset_above_band_gap_eV": 0.11, "onset_of_direct_absorption_at_10_per_μm_eV": 6.55, "direct_absorption_at_589_nm_per_μm": 0, "efficiency_of_an_ideal_solar_cell_0.5_μm_thick_by_direct_absorption_percent": 0.0}, "ground_state": {"method": "r²SCAN+rVV10", "program": "dft", "energy_above_hull_meV_per_atom": 17, "magnetic_order": "none"}, "notes_on_the_results": {"notes": ["Every transition is moved up by 0.56 eV, which makes the least direct gap 5.54 eV, as in HSE06. That is also its band gap.", "The transition across r²SCAN+rVV10's least direct gap, at Γ, is allowed: its Kane energy 2|p|²/m is 2.70 eV, as a mean over polarisations (0.00 along a, 8.1 along b and 0.00 along c).", "Some polarisation reaches 1 per μm at 5.56 eV, and at 6.10 eV all of them do, a spread of 0.55 eV. By axis, it is first reached at 5.97 eV along a, 5.56 eV along b and 6.10 eV along c.", "Up to 13 eV, the mean ε₂, smoothed by 0.1 eV, has peaks of 4.8 at 8.0 eV and 5.0 at 9.3 eV.", "Spin–orbit coupling, which is left out, narrows the band gap by 0.07 eV, and may move the onsets by as much."]}, "run_times": {"this_property": ["HSE06 single point with band energies (6 atoms, 48 k-points, bands at 4 k-points): 8 s on 16 vCPUs (Intel Xeon).", "r²SCAN+rVV10 single point with independent-particle optics (6 atoms, 135 k-points, 47 bands, k·p interpolation between the k-points): 28 s on 4 vCPUs (Intel Xeon).", "r²SCAN+rVV10 single point with independent-particle optics (6 atoms, 135 k-points, 1 k-point for the optics, 17 empty bands): 14 s on 4 vCPUs (Intel Xeon).", "Together these used 4.9 vCPU-minutes."]}}